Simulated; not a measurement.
{"formula": "CeNdGeCl2", "space_group": "P3m1", "property": "electric field gradients and quadrupole couplings", "method": {"name": "r²SCAN+rVV10", "program": "our DFT code", "known_error": "In our tests on 74 crystals, none a known magnet or with a U, 83 quadrupole couplings lay typically 10% from the measured ones, but small ones can be far off, and in four salts with nearly degenerate d orbitals Fe's Mössbauer splittings were mostly 1.6 to 3 times too large."}, "notes": ["The gradients are for atoms at rest. Vzz is the tensor's principal value of largest size. A coupling is the size of eQVzz/h, for the isotope's tabulated quadrupole moment Q (Stone, IAEA, INDC(NDS)-0833, 2021). A site's number counts its element's sites in the structure's order.", "Spin–orbit coupling is left out, which can move the gradients at and beside Ce. In our tests it moved some heavy elements' by next to nothing, and Bi's in Bi₂Se₃ by over half.", "The gradients are those of the magnetic state, whose order, uneven filling of the orbitals or slight distortion can give a site a gradient or an asymmetry that the structure's symmetry forbids. Where it makes a site's atoms differ, the largest is given. An NQR line leaves out the hyperfine field of that order, which would split it.", "Any hyperfine field from the 4f moments of Nd is left out.", "The remaining notes are on the crystal's structure and ground state.", "Nd is calculated as trivalent, with its 4f electrons held in the core, so their moment and levels are left out. Its PAW file is pslibrary's, regenerated with an added f projector that was set by agreement with VASP.", "Beside the open 4f shell of trivalent Ce, Eu or Yb, the gap in r²SCAN+rVV10 usually opens at the 4f levels, and was 4 to 8 times too narrow in our tests on five oxides.", "r²SCAN+rVV10 can choose the wrong magnetic order, or give one to a crystal that really has none."], "caution": "The crystal's structure or ground state is in some doubt; see the notes after the results.", "structure": {"cell": {"a": 4.295, "c": 8.934}, "sites": [["Ce", "1a", 0, 0, 0], ["Nd", "1b", "1/3", "2/3", 0.3776], ["Ge", "1c", "2/3", "1/3", 0.1897], ["Cl", "1a", 0, 0, 0.5481], ["Cl", "1b", "1/3", "2/3", 0.8304]], "relaxed_in": "r²SCAN+rVV10", "starting_structure": "a calculated one from the Open Quantum Materials Database"}, "values": {"sites": {"Ce": {"Vzz_1e21_V_per_m2": null}, "Nd": {"Vzz_1e21_V_per_m2": null}, "Ge": {"Vzz_1e21_V_per_m2": -1.24, "asymmetry": 0.03, "isotope": "73Ge", "quadrupole_coupling_size_MHz": 5.9, "highest_NQR_line_MHz": 0.983}, "Cl1": {"Vzz_1e21_V_per_m2": -1.68, "asymmetry": 0.0, "Vzz_axis": "along c", "isotope": "35Cl", "quadrupole_coupling_size_MHz": 3.32, "highest_NQR_line_MHz": 1.66}, "Cl2": {"Vzz_1e21_V_per_m2": -1.41, "asymmetry": 0.0, "Vzz_axis": "along c", "isotope": "35Cl", "quadrupole_coupling_size_MHz": 2.79, "highest_NQR_line_MHz": 1.39}}}, "ground_state": {"method": "r²SCAN+rVV10", "program": "our DFT code", "energy_above_hull_meV_per_atom": 0, "magnetic_order_without_the_4f_moments_of_Nd": "antiferromagnetic"}, "notes_on_the_results": {"notes": ["In 10²¹ V/m², Vzz comes out as +4.37 (asymmetry 0.02) at Ce. That isn't given as a value, since the f shell may be partly filled, and this calculation can't be relied on for which of its orbitals are filled.", "In 10²¹ V/m², Vzz comes out as +4.03 (asymmetry 0.00) at Nd. That isn't given as a value, since the 4f electrons are frozen as a round shell, which leaves out their own gradient.", "By Löwdin's projections, Cl1's p orbital along the axis of Vzz holds 1.84 electrons, and the two across it 1.81 each on average; Cl2's p orbital along the axis of Vzz holds 1.82 electrons, and the two across it 1.80 each on average. These counts move charge from anions to cations, so they compare only between sites with like neighbours, and to about 0.03 electron. In our tests an imbalance of under 0.2 electron followed the gradient poorly.", "The remaining notes are on the crystal's structure and ground state.", "The crystal's relaxation moved far from the starting structure.", "r²SCAN leaves the 4f electron of trivalent Ce at the Fermi level, which can make an insulator a metal. A partly filled 4f shell has several states in r²SCAN, and a calculation can end in one that is up to 0.1 eV per atom above the lowest. Nd is really divalent in salts such as its diiodide, but is held trivalent here. So this crystal may really lie above a mixture that holds Nd²⁺."]}, "run_times": {"this_property": ["Our DFT code, r²SCAN+rVV10 single point with electric field gradients, with its SCF unconverged (20 atoms, 216 k-points, spin-polarised): 13 min on 16 vCPUs (AMD EPYC).", "Our DFT code, r²SCAN+rVV10 single point with electric field gradients (20 atoms, 216 k-points, spin-polarised): 20 min on 16 vCPUs (Intel Xeon).", "Our DFT code, r²SCAN+rVV10 single point (20 atoms, 216 k-points, spin-polarised): 35 min on 16 vCPUs (Intel Xeon).", "Together these used 18 vCPU-hours."]}}